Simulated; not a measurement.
{"subject": "Segregation of Ru in place of W to the (112)[1-10] symmetric tilt boundary of WSi2 (C11b)", "series": ["Guests in place of W at the (112)[1-10] symmetric tilt boundary of WSi2 (C11b), in which the guest changes", "Ru in place of W at the grain boundaries of WSi2 (C11b), in which the boundary changes"], "method": "Plane-wave PAW r²SCAN, at a cutoff of 450 eV, with no spin–orbit coupling, zero-point energy or entropy. The periodic cell has 168 sites and one guest for every 0.82 nm² of the boundary, 9.1 Å from its images. Its size is fixed, and its second boundary, whose atoms are held, is 14.1 Å away. The learned potential PET-MAD proposed forms at the boundary from 24 starts. r²SCAN relaxed 2 of those forms, mostly the likeliest to be lowest. The perfect crystal, in a cell of 81 sites, was searched likewise. Throughout, the perfect crystal included, the guest replaces one W atom. It may prefer another sort of site, which isn't compared here. A guest beside a vacancy wasn't tried, and a large one may lie lower there. Relaxations ran to 0.015 eV/Å, looser than the program's default, on 5 k-points with a Gaussian smearing of 0.25 eV. Each energy is a single point on 24 k-points, at a smearing of 0.15 eV, with a search for lower electronic states, extrapolated to no smearing. In those the program solves a few k-points and interpolates to the rest, which isn't its default, and the search's trials take a coarser mesh. The other cells' meshes are about as dense. The other methods are such single points on r²SCAN's lowest structures, scaled to their own volume of WSi2: PBEsol (360 eV, lengths × 0.9988) and RPBE (360 eV, lengths × 1.011). Neighbours are an element's atoms up to 1.25 times as far as its nearest. A Bader charge is left out where the program warned that the basins are ill-defined. A segregation energy is a form's energy less that of the guest's lowest form in the perfect crystal, so a negative one means that the boundary binds it. The perfect crystal's lowest form was also relaxed in r²SCAN in a cell of 432 sites. That changes its lowest energy by -0.08 eV in r²SCAN, -0.04 eV in PBEsol and -0.03 eV in RPBE, and the segregation energies count from there. Whether the guest would dissolve or precipitate isn't tested.", "known_errors": "In our tests on 6 cases in conducting compounds, twice the area moved the lowest segregation energy by 0.03 eV on average (3% of the mean size, and at most 0.05 eV), and the change in the work of separation by 0.02 eV on average (2% of the mean size, and at most 0.03 eV). Harder searches on other potentials found a form over 0.05 eV lower, in the bulk or at the boundary, in 1 of 20 random cases, and on the faces in 1 of 20. The wider cells were of NiAl, RuAl and TiN, the searches were in those, ZrN and TaN, and neither had a silicide or an antisite. In MoSi2 and WSi2 a defect's energy can converge slowly with the cell's size. So a weak binding's sign may differ at a lower coverage. ", "lab_check": "Too few measurements could be compared to pass or fail our segregation energies in conducting compounds. Against the only one, a loosely measured free energy in NiAl, r²SCAN bound the guest too strongly, by 438% of the measured size.", "clean_boundary": {"method": "r²SCAN", "crystal": "C11b", "disorientation_deg": 60.27, "energy_J_m2": 1.663, "excess_volume_A": 0.39, "work_of_separation_J_m2": 3.43, "roomiest_hole_radius_A": 2.3, "roomiest_hole_radius_in_the_bulk_A": 1.74, "repeat_in_coincidence_cells": 1, "found_by": "A search of 8,055 trials on interatomic potentials, ranked by the learned PET-MAD, varied the grains' slide, the boundary's number of atoms and its repeat, at the crystal's composition. r²SCAN relaxed the lowest candidates, and this is the lowest of those that ended soundly, or the simplest that ties with it. Another form lies within 3% of its energy."}, "in_the_perfect_crystal": [{"form": "in place of W", "r²SCAN": {"site_without_the_guest": {"neighbours": "10 Si at a mean 2.61 Å and 4 W at a mean 3.21 Å", "Voronoi_volume_A3": 13.4}, "guest_to_neighbours_A": {"Si": [2.62, 2.62, 2.62, 2.62, 2.62, 2.62, 2.62, 2.62, 2.62, 2.62], "W": [3.2, 3.2, 3.2, 3.2]}, "guest_Voronoi_volume_A3": 13.5, "largest_move_of_the_host_A": 0.01, "guest_Bader_charge_e": -0.66}}], "at_the_boundary": [{"form": "in place of W, 2.2 Å from the plane (the tightest site)", "such_places_per_nm2": 9.75, "r²SCAN": {"site_without_the_guest": {"neighbours": "9 Si at a mean 2.59 Å and 4 W at a mean 3.27 Å", "Voronoi_volume_A3": 14.6}, "guest_to_neighbours_A": {"Si": [2.45, 2.5, 2.54, 2.59, 2.59, 2.59, 2.62, 2.68, 2.68], "W": [3.07, 3.08, 3.48, 3.49]}, "guest_Voronoi_volume_A3": 14.3, "largest_move_of_the_host_A": 0.08, "guest_Bader_charge_e": -0.71, "segregation_energy_eV": -0.39}}, {"form": "in place of W, on the plane (the roomiest site)", "such_places_per_nm2": 4.88, "r²SCAN": {"site_without_the_guest": {"neighbours": "10 Si at a mean 2.69 Å and 4 W at a mean 3.38 Å", "Voronoi_volume_A3": 15.7}, "guest_to_neighbours_A": {"Si": [2.54, 2.54, 2.59, 2.59, 2.64, 2.64, 2.76, 2.76, 2.9, 2.9], "W": [3.27, 3.27, 3.62, 3.62]}, "guest_Voronoi_volume_A3": 15.5, "largest_move_of_the_host_A": 0.05, "segregation_energy_eV": 0.12}}], "lowest_form": {"segregation_energy_eV": {"r²SCAN": -0.39, "PBEsol": -0.37, "RPBE": -0.36}, "agreement": "The methods agree on the sign. In r²SCAN, PBEsol and RPBE the boundary binds the guest. They span 0.03 eV, or 8% of the largest."}, "cohesion": {"method": "The cell is parted at the weakest cut that was found for the clean boundary (others may be as weak) by 13 Å of vacuum, with a dipole correction, and relaxed. The change in the work of separation is the guest's energy on the faces less that in its lowest form at the boundary (Rice and Wang's measure), so a positive one strengthens it and a negative one embrittles it. This is ideal brittle parting, with no plasticity, and it matters only as far as the guest gathers there. r²SCAN relaxed 1 of the potential's forms on the faces.", "lab_check": "Too few measurements could be compared to pass or fail our changes to cohesion in conducting compounds. r²SCAN had the right sign for 0 of 2 guests that mechanical tests find to strengthen NiAl's boundaries, or for 2 of 2 with the guest left where the cut finds it. No other compound was checked.", "with_the_guest_in_its_lowest_form_on_or_just_under_either_face": {"form": "in place of W, 1.1 Å beneath the outermost plane of a face that ends in Si, though open to the vacuum", "r²SCAN": {"site_without_the_guest": {"neighbours": "7 Si at a mean 2.55 Å and 2 W at a mean 3.14 Å"}, "guest_to_neighbours_A": {"Si": [2.38, 2.4, 2.48, 2.48, 2.49, 2.58, 2.58], "W": [3.05, 3.05]}, "largest_move_of_the_host_A": 0.13, "guest_Bader_charge_e": -0.9, "change_in_work_function_eV": 0.09, "segregation_energy_eV": -1.45}, "change_in_work_of_separation_eV_per_guest": {"r²SCAN": -1.06, "PBEsol": -1.07, "RPBE": -0.98}, "at_this_coverage": {"r²SCAN": {"J_m2": -0.21, "percent_of_the_clean_work": -6.0}}, "agreement": "The methods agree on the sign. In r²SCAN, PBEsol and RPBE it lowers the work of separation of the boundary. They span 0.09 eV, or 8% of the largest."}, "with_the_guest_left_where_that_cut_finds_it": "the same form"}, "structure": {"about": "The lowest form at the boundary, relaxed in r²SCAN, in Å, from the guest outwards. The boundary is normal to z.", "cell": [[9.084, 0.0, 0.0], [4.542, 9.029, 0.0], [0.0, 0.0, 28.266]], "atoms": "Ru 0.00 0.00 0.00; Si 0.00 2.16 1.15; Si 0.00 0.01 -2.50; Si 0.00 -2.25 1.17; Si 2.26 1.17 -0.45; Si 0.00 -2.25 -1.27; Si -2.27 1.17 -0.45; Si 0.00 2.29 -1.27; Si 2.29 -1.00 0.95; Si -2.29 -1.00 0.96; W 2.25 -1.09 -1.79; W -2.26 -1.09 -1.79; W 2.31 1.23 2.29; W -2.31 1.23 2.29; Si 2.27 1.16 -3.12; Si -2.27 1.16 -3.12; Si 2.27 -3.34 -0.45; Si -2.27 -3.34 -0.45; Si 0.00 2.24 3.40; Si 0.00 -2.27 3.41; Si 2.26 3.50 0.96; Si -2.27 3.50 0.96; Si 2.27 -0.99 3.64; Si -2.27 -0.99 3.64; W 0.00 -2.24 -3.80; W 0.00 2.27 -3.79; W 0.00 -4.46 0.09; W 2.26 3.41 -1.79; W -2.27 3.41 -1.79; W 0.00 0.04 4.51; W 4.54 0.04 0.09; W 2.26 -3.29 2.28; W -2.26 -3.29 2.28; Si 2.27 -1.12 -4.42; Si -2.27 -1.12 -4.42; Si 2.27 -3.35 -3.12; Si -2.27 -3.35 -3.12; Si 0.00 0.02 -5.12; Si 0.00 -4.50 -2.46; Si 4.54 0.02 -2.46; Si 4.54 2.25 1.18; Si -4.54 -2.23 -1.25; Si -4.54 -2.29 1.19; Si 4.54 2.28 -1.25; Si 2.27 3.52 3.64; Si -2.28 3.52 3.64; Si 2.27 1.17 5.07; Si -2.28 1.17 5.07; Si 2.27 3.39 -4.42; Si -2.28 3.39 -4.42; Si 4.54 2.23 3.43; Si -4.54 -2.27 3.42; W 2.27 1.14 -5.72; Si 0.00 -2.23 5.85; W -2.27 1.14 -5.72; Si 0.00 2.29 5.85; W -4.54 -2.24 -3.80; W 4.54 2.28 -3.80; W 0.00 -4.47 4.50; W -4.54 -4.50 0.08; W 4.54 0.03 4.52; Si 2.27 -3.34 5.06; Si -2.27 -3.34 5.06; Si 0.00 2.25 -6.41; Si 0.00 -2.26 -6.41; Si 0.00 -4.50 -5.12; Si 4.54 0.02 -5.12; Si -4.54 -4.49 -2.46; W 2.27 -1.09 6.40; W -2.27 -1.09 6.40; W 2.27 -3.37 -5.72; W -2.28 -3.37 -5.72; Si 0.00 0.03 7.06; Si 2.27 -1.12 -7.07; Si -2.27 -1.12 -7.07; W 2.27 3.42 6.39; W -2.27 3.42 6.39; W 0.00 0.00 -7.73; Si -4.54 -2.23 5.86; Si 4.54 2.29 5.86; W -4.54 -4.47 4.50; Si 2.27 1.17 7.72; Si -2.27 1.17 7.72; Si 2.27 3.39 -7.07; Si -2.27 3.39 -7.07; Si 4.54 2.25 -6.41; Si -4.54 -2.26 -6.41; Si -4.54 -4.49 -5.12; Si 0.00 -4.48 7.06; Si 4.54 0.03 7.06; Si 2.27 1.14 -8.28; Si -2.27 1.14 -8.28; W 0.00 -2.23 8.40; W 0.00 2.28 8.40; Si 2.27 -3.35 7.72; Si -2.27 -3.35 7.72; W 0.00 -4.51 -7.73; W 4.54 0.00 -7.73; Si 2.27 -3.38 -8.28; Si -2.27 -3.38 -8.28; Si 0.00 2.25 -9.07; Si 0.00 -2.27 -9.07; Si 2.27 -1.11 9.02; Si -2.27 -1.11 9.02; Si -4.54 -4.49 7.05; Si 0.00 0.03 9.71; W -4.54 -2.23 8.40; W 4.54 2.28 8.40; Si 2.27 3.40 9.02; Si -2.27 3.40 9.02; W 2.27 -1.13 -9.62; W -2.27 -1.13 -9.62; W -4.54 -4.51 -7.73; Si 4.54 2.25 -9.07; Si -4.54 -2.27 -9.07; W 2.27 3.39 -9.62; W -2.27 3.39 -9.62; Si 0.00 -0.09 -10.49; W 2.27 1.15 10.32; W -2.27 1.15 10.32; Si 0.00 -4.49 9.71; Si 4.54 0.02 9.71; Si 2.27 1.19 -10.71; Si -2.27 1.19 -10.71; W 2.27 -3.37 10.32; W -2.27 -3.37 10.32; Si 0.00 2.26 11.01; Si 0.00 -2.26 11.01; Si 0.00 4.43 -10.49; Si -4.54 -0.09 -10.49; Si 2.27 -3.33 -10.71; Si -2.27 -3.33 -10.71; Si -4.54 -4.49 9.71; Si 2.27 -1.12 11.67; Si -2.27 -1.12 11.67; W 0.00 2.21 -11.83; W 0.00 -2.31 -11.83; Si 4.54 2.26 11.01; Si -4.54 -2.26 11.01; Si 4.54 4.43 -10.49; W 0.00 0.00 12.33; Si 2.27 3.40 11.67; Si -2.27 3.40 11.67; W 4.54 2.21 -11.83; W -4.54 -2.31 -11.83; Si 2.27 1.14 12.87; Si -2.27 1.14 12.87; W 0.00 -4.51 12.33; W 4.54 0.00 12.33; Si 0.00 -0.09 -13.17; Si 2.27 1.19 -12.95; Si -2.27 1.19 -12.95; Si 2.27 -3.38 12.87; Si -2.27 -3.38 12.87; Si 2.27 -3.33 -12.95; Si -2.27 -3.33 -12.95; Si 0.00 2.25 13.67; Si 0.00 -2.26 13.67; W -4.54 -4.51 12.33; Si 0.00 4.43 -13.17; Si -4.54 -0.09 -13.17; W 2.27 -1.13 -14.05; W -2.27 -1.13 -14.05; Si 4.54 2.25 13.67; Si -4.54 -2.26 13.67; Si 4.54 4.43 -13.17; W 2.27 3.39 -14.05; W -2.27 3.39 -14.05"}, "run_times": ["relaxations with the learned potential PET-MAD, which propose the guest's sites, 3 runs (81 to 168 atoms): 74 to 117 s each on 16 vCPUs (AMD EPYC, Intel Xeon).", "r²SCAN relaxation, 10 runs (81 to 168 atoms): 44 to 663 s each on 8 vCPUs (AMD EPYC, Intel Xeon).", "r²SCAN single point, with a search for lower electronic states, in the DFT code, 4 runs (81 atoms): 234 to 1,180 s each on 8 vCPUs (AMD EPYC, Intel Xeon).", "PBEsol stresses of the perfect crystal, for its lattice, in the DFT code (3 atoms): 22 s on 16 vCPUs (AMD EPYC).", "PBEsol single point, with a search for lower electronic states, in the DFT code, 4 runs (81 atoms): 102 to 267 s each on 8 vCPUs (AMD EPYC, Intel Xeon).", "RPBE stresses of the perfect crystal, for its lattice, in the DFT code (3 atoms): 25 s on 16 vCPUs (AMD EPYC).", "RPBE single point, with a search for lower electronic states, in the DFT code, 4 runs (81 atoms): 116 to 397 s each on 8 vCPUs (AMD EPYC, Intel Xeon, Intel Xeon Platinum 8259CL).", "r²SCAN single point, with a search for lower electronic states, in the DFT code, 3 runs (168 atoms): 905 to 1,213 s each on 16 vCPUs (Intel Xeon, Intel Xeon 6975P-C).", "PBEsol single point, with a search for lower electronic states, in the DFT code, 3 runs (168 atoms): 308 to 522 s each on 16 vCPUs (Intel Xeon).", "RPBE single point, with a search for lower electronic states, in the DFT code, 3 runs (168 atoms): 344 to 546 s each on 16 vCPUs (AMD EPYC, Intel Xeon).", "r²SCAN single point, with a search for lower electronic states, in the DFT code, in which at least one calculation stopped for want of memory, 2 runs: 207 to 517 s each on 16 vCPUs (AMD EPYC 9755, Intel Xeon).", "r²SCAN single point, with a search for lower electronic states, in the DFT code (168 atoms): 636 s on 32 vCPUs (Intel Xeon).", "r²SCAN single point, with a search for lower electronic states, in the DFT code, 3 runs (168 to 432 atoms): 64 to 113 s each on one H100.", "PBEsol single point, with a search for lower electronic states, in the DFT code, 3 runs (168 to 432 atoms): 28 to 33 s each on one H100.", "RPBE single point, with a search for lower electronic states, in the DFT code, 3 runs (168 to 432 atoms): 32 to 37 s each on one H100.", "r²SCAN relaxation (432 atoms): 25 s on one H100."]}